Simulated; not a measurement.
{"formula": "Ba2LaBiO6", "space_group": "I4/m", "property": "elastic stiffness", "method": {"name": "r²SCAN, from the stresses under small strains with the atoms relaxed, at 0 K", "program": "dft", "known_error": "In our tests of r²SCAN on semiconductors and insulators without moments, the bulk modulus was typically 6% from the measured one (167 crystals), and the shear modulus 4%, mostly too high (57)."}, "notes": ["The values leave out spin–orbit coupling.", "The remaining notes are on the crystal's structure and ground state.", "The gap in r²SCAN is typically 20 to 30% too narrow, by our tests."], "caution": "Some of these results are doubtful; see the notes after them.", "structure": {"cell": {"a": 6.188, "c": 8.9}, "sites": [["Ba", "4d", 0, 0.5, 0.25], ["La", "2a", 0, 0, 0], ["Bi", "2b", 0, 0, 0.5], ["O", "4e", 0, 0, 0.2633], ["O", "8h", 0.2104, 0.3202, 0]], "relaxed_in": "r²SCAN", "starting_structure": "a calculated one from the Open Quantum Materials Database"}, "values": {"bulk_modulus_GPa": null, "shear_modulus_GPa": null, "young_modulus_GPa": null, "poisson_ratio": null, "elastically_stable": null, "elastic_constants_GPa": null, "density_g_per_cm3": 7.0}, "ground_state": {"method": "r²SCAN", "program": "dft", "energy_above_hull_meV_per_atom": 0, "magnetic_order": "none"}, "notes_on_the_results": {"notes": ["A strain of about 1% moves atoms by up to 0.33 Å, too far for the stresses to be taken as linear in it, so there are no reliable elastic constants. The crystal is very soft along that motion, or unstable. Atoms of the site O1, counting that element's sites in the structure's order, move furthest, one of them roughly along [1−10], under the strain ε₃ = −1%, ε₄ = −1.5%, ε₆ = −1.5% (x along a and y in the plane of a and b).", "A linear fit to the stresses all the same gives, in GPa, C₁₁ = 168, C₁₂ = 84.8, C₁₃ = 77.0, C₃₃ = 214, C₄₄ = 1.2, C₆₆ = 75.5, C₁₆ = −4.5 (atoms relaxed under strains of about 1%, x along a and y in the plane of a and b). Hill's mean of those gives a bulk modulus of 114 GPa and a shear modulus of 19.6 GPa. These numbers may be far off, and don't count as results."]}, "run_times": {"this_property": ["r²SCAN relaxation in a fixed cell for the elastic constants, 4 runs (10 atoms, 5×5×5 k-mesh): from 8 s (4 steps) to 13 s (6 steps) on 16 vCPUs, summing to 43 s."]}}